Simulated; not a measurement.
{"formula": "HfTi2Mn9", "space_group": "C2/m", "property": "relaxed structure and formation energy", "method": {"name": "r²SCAN", "program": "dft", "known_error": "On magnetic metals in our tests, it missed measured formation enthalpies by 0.08 eV per atom and volumes by 2% on average. Its competing phases and elements may have used any of our builds. Put on one zero, their energies agreed within 0.13 meV per atom in nine of ten, but about one magnetic run in fifty ended in another state."}, "notes": ["A learned potential took the relaxation's first steps, and DFT finished it. No distortion of lower symmetry was looked for, except any that an order of spins or orbitals brings, so the crystal may be unstable against one.", "In our tests the cohesive energies of 22 transition metals missed by 0.4 eV per atom on average, and a compound carries its elements' errors in proportion.", "The states at the Fermi level are averaged over about 0.1 eV.", "A label such as Mn1 counts that element's sites, in the structure's order.", "The formation energy is relative to hcp Hf, ω-Ti (lower in r²SCAN than its usual form) and antiferromagnetic δ-Mn (lower in r²SCAN than its usual form).", "Our list of phases has no other structure of this formula, so none was compared.", "r²SCAN can give a metal moments that are too large, or that the real one lacks, and can choose the wrong order.", "r²SCAN's large moments on Mn made several metals' volumes over 5% too large in our tests."], "structure": {"cell": {"a": 8.649, "b": 5.058, "c": 8.54, "beta": 110.79}, "sites": [["Hf", "2a", 0, 0, 0], ["Ti", "4i", 0.1277, 0, 0.4229], ["Mn", "2d", 0, 0.5, 0.5], ["Mn", "4i", 0.3341, 0, 0.0104], ["Mn", "4i", 0.4084, 0, 0.7348], ["Mn", "8j", 0.1737, 0.2469, 0.7426]], "relaxed_in": "r²SCAN", "before_relaxation": {"source": "a calculated one from the Alexandria database", "space_group": "R-3m", "cell": {"a": 4.746, "c": 23.471}, "sites": [["Hf", "3a", 0, 0, 0], ["Ti", "6c", 0, 0, 0.1427], ["Mn", "3b", 0, 0, 0.5], ["Mn", "6c", 0, 0, 0.3374], ["Mn", "18h", 0.161, 0.839, 0.2481]]}}, "values": {"formation_energy_eV_per_atom": -0.032, "energy_above_hull_meV_per_atom": 83, "cohesive_energy_eV_per_atom": 3.76, "band_gap_eV": 0.0, "states_at_fermi_level_per_eV_per_atom": 0.58, "unenhanced_sommerfeld_coefficient_mJ_per_K2_per_mol_of_atoms": 1.37, "density_g_per_cm3": 7.31, "volume_Å3_per_atom": 14.55, "magnetic_order": "antiferromagnetic", "kind_of_order_is_decided_in_this_method": true, "net_moment_μB_per_formula_unit": 0.0, "formation_energy_with_spin_orbit_eV_per_atom": -0.032, "band_gap_with_spin_orbit_eV": 0.0, "states_at_fermi_level_with_spin_orbit_per_eV_per_atom": 0.58, "dimensions_of_bonding": 3, "is_polar": false, "nearest_neighbours_Å": {"Mn–Mn": 2.4, "Ti–Mn": 2.78, "Hf–Mn": 2.86}, "neighbours": {"Hf": "18 Mn at 2.86 to 3.32 Å and 2 Ti at 3.38 Å", "Ti": "12 Mn at 2.78 to 3.05 Å, 3 Ti (1 at 2.95 and 2 at 3.26 Å) and 1 Hf at 3.38 Å", "Mn1": "6 Mn (2 at 2.40 and 4 at 2.45 Å) and 6 Ti (4 at 2.93 and 2 at 3.05 Å) [icosahedron]", "Mn2": "9 Mn at 2.49 to 2.94 Å and 3 Hf (1 at 2.86 and 2 at 2.92 Å)", "Mn3": "7 Mn at 2.40 to 2.65 Å, 3 Ti (2 at 2.83 and 1 at 2.90 Å) and 2 Hf at 3.30 Å [icosahedron]", "Mn4": "7 Mn at 2.40 to 2.61 Å, 3 Ti (1 at 2.78, 1 at 2.88 and 1 at 2.90 Å) and 2 Hf at 3.17 and 3.32 Å [icosahedron]"}, "lowest_mixture_of_other_formulas": [{"formula": "TiMn2", "space_group": "P6_3/mmc", "share_of_atoms": 0.5, "formation_energy_eV_per_atom": -0.134, "structure_is_from": "the Materials Project"}, {"formula": "HfMn2", "space_group": "P6_3/mmc", "share_of_atoms": 0.25, "formation_energy_eV_per_atom": -0.192, "structure_is_from": "the Materials Project"}, {"formula": "Mn", "share_of_atoms": 0.25}], "energy_above_that_mixture_meV_per_atom": 83}, "notes_on_the_results": {"notes": ["The values with spin–orbit coupling rest on a further run, with no atom moved and the spins started along c. All the others leave it out. The coupling's change in the states at the Fermi level is only rough, above all near a band's edge, since its tetrahedra aren't corrected for the bands' curvature.", "The hull is built from a list of measured and predicted phases of these elements, in the same method. Most of those were relaxed by a learned potential and then loosely by DFT, which in a few left the potential's cell as it was. Where a further search of such a phase's structure and magnetic order ended lower and lowers the hull, that result counts.", "The crystal's relaxation began in space group R-3m with 12 atoms in the primitive cell, and didn't keep that symmetry."]}, "run_times": {"relaxation_and_ground_state": ["The learned potential PET-OMat, first guess at the structure, which DFT may not use (12 atoms): 11 s on 4 vCPUs (Intel Xeon).", "r²SCAN single point, 5 runs (12 atoms, spin-polarised): from 60 s to 7.9 min (both of those: 64 k-points) on 4 vCPUs, summing to 13 min.", "r²SCAN relaxation, 12 runs (spin-polarised): from 21 s (12 atoms, 256 k-points, 7 steps) to 1.8 min (24 atoms, 128 k-points, 8 steps) on 16 vCPUs (AMD EPYC), summing to 9.6 min.", "r²SCAN single point, 19 runs (12 atoms, light settings): from 11 s (338 k-points) to 83 s (338 k-points, spin-polarised) on 4 vCPUs, summing to 12 min.", "r²SCAN single point, 53 runs (spin-polarised): from 12 s (12 atoms, 392 k-points, light settings) to 4.2 min (12 atoms, 338 k-points, light settings) on 16 vCPUs, summing to 29 min.", "r²SCAN single point with band energies (24 atoms, 270 k-points, bands at 180 k-points, spin-polarised): 2.4 min on 16 vCPUs (AMD EPYC).", "r²SCAN single point with density of states (24 atoms, 64 k-points, 512-point k-mesh for the density of states, spin-polarised): 68 s on 16 vCPUs (AMD EPYC).", "r²SCAN+SOC single point with density of states (24 atoms, 64 k-points, 512-point k-mesh for the density of states): 3.5 min on 16 vCPUs (AMD EPYC).", "Together these used 14 vCPU-hours."]}}